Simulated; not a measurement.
{"subject": "A step of wet etching: the Si–O bond of Si(OH)₂F–OH, attacked in water by F⁻, with 3 further water molecules", "context": "The molecule can be a dissolved product of etching. The etchant is met in ammonium fluoride and buffered HF. Clusters and etchants are crossed systematically, so this needn't be a workable etch, and one step's rate isn't a film's etch rate.", "cluster_smiles": "O[Si:1](O)(F)[OH:2]", "etchant_smiles": "[F-:3]", "numbered_atoms": "1 is the centre, 2 leaves it, and 3 or an atom like it attacks. Protons on N, O, S and halogens are free to move, so the names are of the starting forms.", "total_charge": -1, "method": {"search": "A learned potential (OrbMol-v2), with a correction for the solvent that we fitted to DFT, searched at random for the complexes, intermediates and saddles, with protons passing directly or by way of the other molecules. It kept only paths on which the named etchant breaks the named bond, though a water may bind the centre too, and which leave the cluster's other bonds whole. So an attack by another of the molecules, on another bond or on a capping group may be faster. Most of that search ran on a quicker network that we taught to copy the potential, which then refined the lowest. All structures are closed shells, so no path by way of radicals, or of the solid's own electrons and holes, was searched.", "structures_and_vibrations": "B3LYP-D4 in PySCF, in a C-PCM continuum of water with SMD's radii (but at least 2 Å for metals), then converged the lowest candidates, followed each saddle downhill to both its ends by relaxations in short steps, and gave the vibrations, by differences of its forces. Its basis is def2-SVP on H to F, and def2-TZVP on heavier atoms without the main groups' f functions, with diffuse functions on N, chalcogens and halogens. Every structure, vibration and energy here is from DFT or beyond. ", "energies": "Final energies are single points by PySCF, in the def2-TZVPD basis with density fitting, in SMD's continuum of water at 25 °C, with SMD18's radii for Br and I and at least 2 Å for each metal. Elements past Kr have def2's scalar-relativistic core potentials, and there is no other relativity, no spin–orbit coupling and no counterpoise correction. The second continuum is C-PCM, with 1.2 times the van der Waals radii (1.32 Å for H, and at least 2.4 Å for metals) and no surface tensions. The values in a vacuum are on the same structures. There most ions with two or more negative charges don't bind their last electrons, which only the basis holds in. CCSD(T) is a composite estimate of its basis limit in a vacuum, with ωB97M-V's solvation energy added: Hartree–Fock in quadruple zeta, MP2's correlation extrapolated from triple and quadruple zeta (both by PySCF), and Psi4's DLPNO-CCSD(T) less its local MP2 in triple zeta, with its normal cut-offs, but for a tight one on pairs and looser ones on triples. The bases are jun-cc-pV(n+d)Z for H, B to F and Al to Cl, cc-pwCVnZ for the d block, and aug-cc-pwCVnZ less its highest diffuse shell for the heavier p block, with core potentials from Cu on. The d block's outer cores and the heavier p block's d shells are correlated, and other cores are frozen. On 14 small reactions of ours, the local approximation was 0.014 eV (0.6% of their mean size) from canonical CCSD(T) on average, and at most 0.04 eV (3%), and bound every complex a little too weakly.", "charges_and_bond_orders": "Charges, Wiberg's bond orders (both in intrinsic atomic orbitals) and frontier levels are ωB97M-V's in SMD. Atoms are numbered by their lines in that point's own structure, and angles are in degrees.", "free_energies": "A free energy adds to each method's energy the zero-point and thermal terms of a rigid rotor and harmonic oscillator, with Grimme's free-rotor entropy for soft modes, at 1 mol/L. Each state is the lowest arrangement that was found for it, with no symmetry number or entropy of conformers, so values are for one bond. Changes of conformer and of hydrogen bonds, the moves of protons away from an intermediate's centre or within the reactants' and products' complexes, and a metal's uptake of water are all taken to be fast.", "barriers_and_rates": "The barrier is the largest rise in free energy along the path, from the separate reactants, their complex, or any intermediate that is reached before that rise's top. B3LYP-D4, with estimated thermal terms, judges which minima off the path are so reached. But where such a minimum seemed deep enough to raise the barrier, and its way in lay within about 30 kJ/mol of that top, ωB97M-V at 25 °C settles it for all methods. Every method's barrier is along the path that is lowest by ωB97M-V, which needn't be its own lowest. Rates are Eyring's, with no tunnelling or recrossing. The continuum is that of pure water at 25 °C at every temperature, which is a rough stand-in for a hot or concentrated bath, and its own entropy is counted in the energy. Bringing molecules together costs a gas's entropy here, so a barrier from the separate reactants probably grows too fast with temperature, by roughly 15 kJ/mol in 100 K, and these rates give no reliable activation energy."}, "known_errors": "These calculations missed their check against measurements, in every method. On 31 measured rates of molecules in water, ωB97M-V's barriers are 13 kJ/mol (17%) off on average, which is over a hundredfold in rate. It orders 49 of 53 clearly different pairs of molecules' rates rightly, but its differences are about as far off as the measured ones are large. Against 19 etch rates of Si, Ge and their compounds, each taken as one site's barrier, it's 27 kJ/mol (30%) off, and orders only 16 of 21 clear pairs rightly, so it doesn't predict selectivities. Its 22 activation energies are 30 kJ/mol (51%) too low on average. No molecule tested an oxidation, fluoride's attack on Si, or any bond of Si or Ge but Si–O, and nothing tested HfO₂, ZrO₂, a low-k film or any III–V compound but AlN. For Si–O bonds, ωB97M-V's barriers are 13 kJ/mol (19%) too high on average for four methylsiloxanes with H₃O⁺ and OH⁻, but 30 (30%) too low against six etch rates of silica. In our own tests, three new searches in place of the one, with an earlier and less thorough way of following them up, moved 102 barriers by 4 kJ/mol (6%) on average, 13 of them by over 10, and by at most 26. Converging and vibrating the structures again in a triple-zeta basis on every atom moved 21 smaller cases' barriers by 1.2 kJ/mol (1.4%) on average, and by at most 4. The forces leave out the grid's response. Adding it, on a finer grid, moved 34 structures' free energies by 0.3 kJ/mol on average (0.4% of a typical barrier), and by at most 3.", "separate_reactants": {"about": "The zero of every level is the cluster alone at 1 mol/L, and the etchant together with its waters at 1 mol/L, each in the continuum.", "cluster": {"centre": "Si2", "centre's_charge": 2.03, "centre's_neighbours": [{"atoms": "Si2–O4", "group": "OH, which leaves", "length_ang": 1.617, "bond_order": 0.77, "charge": -0.91, "hydrogen_bonds_accepted": 0}, {"atoms": "Si2–O1", "group": "OH", "length_ang": 1.621, "bond_order": 0.77, "charge": -0.91, "hydrogen_bonds_accepted": 0, "angle_from_the_leaving_atom": 104}, {"atoms": "Si2–O3", "group": "OH", "length_ang": 1.624, "bond_order": 0.77, "charge": -0.92, "hydrogen_bonds_accepted": 0, "angle_from_the_leaving_atom": 110}, {"atoms": "Si2–F5", "group": "F", "length_ang": 1.612, "bond_order": 0.62, "charge": -0.59, "hydrogen_bonds_accepted": 0, "angle_from_the_leaving_atom": 111}], "highest_filled_eV": -11.903, "lowest_empty_eV": 0.567}, "etchant_with_its_waters": {"molecules": "F⁻ + 3 H₂O", "highest_filled_eV": -11.043, "imaginary_modes_counted_as_real_per_cm": ["44i"]}}, "mechanism": "associative: the centre takes a new group, and the bond breaks afterwards", "lowest_path_found": [{"point": "the reactants' complex", "molecules": "SiH₃O₃F + F⁻ + 3 H₂O", "free_energy_at_25_C_kJ_per_mol": {"ωB97M-V": 4.4, "PBE0-D3(BJ)": -2.6, "r²SCAN-D4": -6.7, "LC-ωPBE-D3(BJ)": 7.7, "CCSD(T)": 6.9, "ωB97M-V in C-PCM": -5.0}, "energy_without_thermal_terms_by_ωB97M-V_kJ_per_mol": -69.6, "centre": "Si2", "centre's_charge": 1.99, "centre's_neighbours": [{"atoms": "Si2–O5", "group": "OH, which leaves", "length_ang": 1.624, "bond_order": 0.77, "charge": -0.95, "hydrogen_bonds_accepted": 0}, {"atoms": "Si2–O1", "group": "OH", "length_ang": 1.624, "bond_order": 0.78, "charge": -0.95, "hydrogen_bonds_accepted": 0, "angle_from_the_leaving_atom": 111}, {"atoms": "Si2–O3", "group": "OH", "length_ang": 1.617, "bond_order": 0.8, "charge": -0.97, "hydrogen_bonds_accepted": 0, "angle_from_the_leaving_atom": 115}, {"atoms": "Si2–F4", "group": "F", "length_ang": 1.617, "bond_order": 0.6, "charge": -0.6, "hydrogen_bonds_accepted": 0, "angle_from_the_leaving_atom": 103}], "imaginary_modes_counted_as_real_per_cm": ["15i"]}, {"point": "saddle 1", "what": "Between the two ends of its descents, Si2–F6 forms.", "unstable_mode_per_cm": "180i", "that_mode_mostly_changes": ["Si2–F6"], "free_energy_at_25_C_kJ_per_mol": {"ωB97M-V": 19.4, "PBE0-D3(BJ)": 25.3, "r²SCAN-D4": 14.9, "LC-ωPBE-D3(BJ)": 29.6, "CCSD(T)": 22.8, "ωB97M-V in C-PCM": 15.8}, "energy_without_thermal_terms_by_ωB97M-V_kJ_per_mol": -56.6, "centre": "Si2", "centre's_charge": 1.95, "centre's_neighbours": [{"atoms": "Si2–O5", "group": "OH, which leaves", "length_ang": 1.644, "bond_order": 0.75, "charge": -0.93, "hydrogen_bonds_accepted": 0}, {"atoms": "Si2–O1", "group": "OH", "length_ang": 1.644, "bond_order": 0.75, "charge": -0.93, "hydrogen_bonds_accepted": 0, "angle_from_the_leaving_atom": 119}, {"atoms": "Si2–O3", "group": "OH", "length_ang": 1.644, "bond_order": 0.75, "charge": -0.93, "hydrogen_bonds_accepted": 0, "angle_from_the_leaving_atom": 119}, {"atoms": "Si2–F4", "group": "F", "length_ang": 1.654, "bond_order": 0.54, "charge": -0.64, "hydrogen_bonds_accepted": 0, "angle_from_the_leaving_atom": 95}, {"atoms": "Si2–F6", "group": "F", "length_ang": 2.186, "bond_order": 0.22, "charge": -0.64, "hydrogen_bonds_accepted": 3, "angle_from_the_leaving_atom": 85}]}, {"point": "intermediate 1", "what": "an adduct", "molecules": "SiH₃O₃F₂⁻ + 3 H₂O", "free_energy_at_25_C_kJ_per_mol": {"ωB97M-V": 0.5, "PBE0-D3(BJ)": 5.9, "r²SCAN-D4": -1.7, "LC-ωPBE-D3(BJ)": 9.2, "CCSD(T)": 1.4, "ωB97M-V in C-PCM": -2.2}, "energy_without_thermal_terms_by_ωB97M-V_kJ_per_mol": -84.1, "centre": "Si2", "centre's_charge": 1.95, "centre's_neighbours": [{"atoms": "Si2–O5", "group": "OH, which leaves", "length_ang": 1.685, "bond_order": 0.67, "charge": -0.9, "hydrogen_bonds_accepted": 1}, {"atoms": "Si2–O1", "group": "OH", "length_ang": 1.671, "bond_order": 0.71, "charge": -0.92, "hydrogen_bonds_accepted": 0, "angle_from_the_leaving_atom": 120}, {"atoms": "Si2–O3", "group": "OH", "length_ang": 1.686, "bond_order": 0.67, "charge": -0.89, "hydrogen_bonds_accepted": 1, "angle_from_the_leaving_atom": 119}, {"atoms": "Si2–F4", "group": "F", "length_ang": 1.746, "bond_order": 0.46, "charge": -0.64, "hydrogen_bonds_accepted": 1, "angle_from_the_leaving_atom": 88}, {"atoms": "Si2–F6", "group": "F", "length_ang": 1.703, "bond_order": 0.49, "charge": -0.66, "hydrogen_bonds_accepted": 0, "angle_from_the_leaving_atom": 92}]}, {"point": "saddle 2", "what": "Between the two ends of its descents, Si2–O5 breaks and H14 moves from O7 to O5.", "unstable_mode_per_cm": "113i", "that_mode_mostly_changes": ["Si2–O5"], "free_energy_at_25_C_kJ_per_mol": {"ωB97M-V": 74.8, "PBE0-D3(BJ)": 72.0, "r²SCAN-D4": 59.8, "LC-ωPBE-D3(BJ)": 84.1, "CCSD(T)": 78.4, "ωB97M-V in C-PCM": 64.1}, "energy_without_thermal_terms_by_ωB97M-V_kJ_per_mol": -2.6, "centre": "Si2", "centre's_charge": 1.99, "centre's_neighbours": [{"atoms": "Si2–O5", "group": "OH₂, which leaves", "length_ang": 2.297, "bond_order": 0.22, "charge": -0.78, "hydrogen_bonds_accepted": 0}, {"atoms": "Si2–O1", "group": "OH", "length_ang": 1.621, "bond_order": 0.79, "charge": -0.94, "hydrogen_bonds_accepted": 0, "angle_from_the_leaving_atom": 87}, {"atoms": "Si2–O3", "group": "OH", "length_ang": 1.619, "bond_order": 0.79, "charge": -0.94, "hydrogen_bonds_accepted": 0, "angle_from_the_leaving_atom": 85}, {"atoms": "Si2–F4", "group": "F", "length_ang": 1.622, "bond_order": 0.6, "charge": -0.6, "hydrogen_bonds_accepted": 0, "angle_from_the_leaving_atom": 78}, {"atoms": "Si2–F6", "group": "F", "length_ang": 1.647, "bond_order": 0.56, "charge": -0.63, "hydrogen_bonds_accepted": 0, "angle_from_the_leaving_atom": 172}], "other_changing_bonds": [{"atoms": "O5–H14", "length_ang": 1.029, "bond_order": 0.66}, {"atoms": "O7–H14", "length_ang": 1.542, "bond_order": 0.2}]}, {"point": "the products' complex", "molecules": "SiHO₂F₂⁻ + 4 H₂O", "free_energy_at_25_C_kJ_per_mol": {"ωB97M-V": 20.1, "PBE0-D3(BJ)": 14.8, "r²SCAN-D4": 10.0, "LC-ωPBE-D3(BJ)": 28.1, "CCSD(T)": 19.1, "ωB97M-V in C-PCM": 12.2}, "energy_without_thermal_terms_by_ωB97M-V_kJ_per_mol": -56.0, "centre": "Si2", "centre's_charge": 1.98, "centre's_neighbours": [{"atoms": "Si2–O5", "group": "OH₂, which leaves", "length_ang": 4.36, "bond_order": 0, "charge": -0.8, "hydrogen_bonds_accepted": 1}, {"atoms": "Si2–O1", "group": "OH", "length_ang": 1.627, "bond_order": 0.77, "charge": -0.96, "hydrogen_bonds_accepted": 0}, {"atoms": "Si2–O3", "group": "O", "length_ang": 1.567, "bond_order": 1.02, "charge": -1.1, "hydrogen_bonds_accepted": 2}, {"atoms": "Si2–F4", "group": "F", "length_ang": 1.623, "bond_order": 0.59, "charge": -0.6, "hydrogen_bonds_accepted": 0}, {"atoms": "Si2–F6", "group": "F", "length_ang": 1.627, "bond_order": 0.59, "charge": -0.61, "hydrogen_bonds_accepted": 0}], "imaginary_modes_counted_as_real_per_cm": ["13i"]}], "barrier": {"at_25_C_kJ_per_mol": {"ωB97M-V": 74.8, "PBE0-D3(BJ)": 74.6, "r²SCAN-D4": 66.5, "LC-ωPBE-D3(BJ)": 84.1, "CCSD(T)": 78.4, "ωB97M-V in C-PCM": 69.1}, "range_over_the_methods_kJ_per_mol": 17.6, "that_range_as_percent_of_ωB97M-V's_barrier": 24, "by_ωB97M-V_it_runs": "from the separate reactants to saddle 2", "its_parts_by_ωB97M-V_kJ_per_mol": {"energy_in_a_vacuum": -77.8, "the_continuum": 75.2, "zero_point_energy": 13.3, "thermal_enthalpy": -9.1, "minus_T_times_entropy": 73.1}, "the_same_rise_by_the_structures'_B3LYP-D4_kJ_per_mol": 74.6}, "rates": [{"celsius": 25, "barrier_by_ωB97M-V_kJ_per_mol": 74.8, "log10_of_the_rate_per_second_with_1_mol_per_L_of_etchant": {"ωB97M-V": -0.3, "PBE0-D3(BJ)": -0.3, "r²SCAN-D4": 1.1, "LC-ωPBE-D3(BJ)": -1.9, "CCSD(T)": -0.9, "ωB97M-V in C-PCM": 0.7}, "log10_of_the_dilute_rate_constant_from_the_separate_reactants_by_ωB97M-V_L_per_mol_s": -0.3}, {"celsius": 80, "barrier_by_ωB97M-V_kJ_per_mol": 87.5, "log10_of_the_rate_per_second_with_1_mol_per_L_of_etchant": {"ωB97M-V": -0.1, "PBE0-D3(BJ)": 0.3, "r²SCAN-D4": 2.1, "LC-ωPBE-D3(BJ)": -1.5, "CCSD(T)": -0.6, "ωB97M-V in C-PCM": 1.5}}], "another_path": {"mechanism": "associative: the centre takes a new group, and the bond breaks afterwards", "points": ["the reactants' complex", "saddle 1", "intermediate 1", {"point": "saddle 3", "what": "Between the two ends of its descents, H12 moves from O9 to O5 and H17 moves from O8 to O9.", "unstable_mode_per_cm": "946i", "that_mode_mostly_changes": ["O8–H17", "O9–H17"], "free_energy_at_25_C_kJ_per_mol": {"ωB97M-V": 73.5, "PBE0-D3(BJ)": 68.0, "r²SCAN-D4": 53.4, "LC-ωPBE-D3(BJ)": 77.5, "CCSD(T)": 79.9, "ωB97M-V in C-PCM": 64.9}, "energy_without_thermal_terms_by_ωB97M-V_kJ_per_mol": 0.6, "note": "By ωB97M-V, with the thermal terms, it lies under a neighbouring minimum, and so is no barrier from that side.", "centre": "Si2", "centre's_charge": 1.96, "centre's_neighbours": [{"atoms": "Si2–O5", "group": "OH₂, which leaves", "length_ang": 1.872, "bond_order": 0.42, "charge": -0.75, "hydrogen_bonds_accepted": 0}, {"atoms": "Si2–O1", "group": "OH", "length_ang": 1.644, "bond_order": 0.76, "charge": -0.95, "hydrogen_bonds_accepted": 0, "angle_from_the_leaving_atom": 94}, {"atoms": "Si2–O3", "group": "OH", "length_ang": 1.666, "bond_order": 0.71, "charge": -0.93, "hydrogen_bonds_accepted": 0, "angle_from_the_leaving_atom": 85}, {"atoms": "Si2–F4", "group": "F", "length_ang": 1.696, "bond_order": 0.52, "charge": -0.65, "hydrogen_bonds_accepted": 0, "angle_from_the_leaving_atom": 174}, {"atoms": "Si2–F6", "group": "F", "length_ang": 1.644, "bond_order": 0.57, "charge": -0.61, "hydrogen_bonds_accepted": 0, "angle_from_the_leaving_atom": 86}], "other_changing_bonds": [{"atoms": "O5–H12", "length_ang": 1.065, "bond_order": 0.59}, {"atoms": "O8–H17", "length_ang": 1.236, "bond_order": 0.42}, {"atoms": "O9–H12", "length_ang": 1.443, "bond_order": 0.25}, {"atoms": "O9–H17", "length_ang": 1.193, "bond_order": 0.45}]}, {"point": "intermediate 2", "what": "an adduct", "molecules": "SiH₄O₃F₂ + OH⁻ + 2 H₂O", "free_energy_at_25_C_kJ_per_mol": {"ωB97M-V": 77.6, "PBE0-D3(BJ)": 74.8, "r²SCAN-D4": 62.5, "LC-ωPBE-D3(BJ)": 84.0, "CCSD(T)": 82.3, "ωB97M-V in C-PCM": 68.9}, "energy_without_thermal_terms_by_ωB97M-V_kJ_per_mol": -5.8, "centre": "Si2", "centre's_charge": 1.96, "centre's_neighbours": [{"atoms": "Si2–O5", "group": "OH₂, which leaves", "length_ang": 1.917, "bond_order": 0.39, "charge": -0.73, "hydrogen_bonds_accepted": 0}, {"atoms": "Si2–O1", "group": "OH", "length_ang": 1.632, "bond_order": 0.79, "charge": -0.97, "hydrogen_bonds_accepted": 0, "angle_from_the_leaving_atom": 93}, {"atoms": "Si2–O3", "group": "OH", "length_ang": 1.664, "bond_order": 0.71, "charge": -0.93, "hydrogen_bonds_accepted": 0, "angle_from_the_leaving_atom": 84}, {"atoms": "Si2–F4", "group": "F", "length_ang": 1.69, "bond_order": 0.52, "charge": -0.65, "hydrogen_bonds_accepted": 0, "angle_from_the_leaving_atom": 172}, {"atoms": "Si2–F6", "group": "F", "length_ang": 1.641, "bond_order": 0.58, "charge": -0.61, "hydrogen_bonds_accepted": 0, "angle_from_the_leaving_atom": 84}]}, {"point": "saddle 4", "what": "Between the two ends of its descents, Si2–O5 breaks and H10 moves from O1 to O8.", "unstable_mode_per_cm": "784i", "that_mode_mostly_changes": ["O8–H10", "O1–H10"], "free_energy_at_25_C_kJ_per_mol": {"ωB97M-V": 76.2, "PBE0-D3(BJ)": 74.5, "r²SCAN-D4": 61.4, "LC-ωPBE-D3(BJ)": 84.0, "CCSD(T)": 82.3, "ωB97M-V in C-PCM": 69.7}, "energy_without_thermal_terms_by_ωB97M-V_kJ_per_mol": 2.2, "note": "By ωB97M-V, with the thermal terms, it lies under a neighbouring minimum, and so is no barrier from that side.", "centre": "Si2", "centre's_charge": 1.94, "centre's_neighbours": [{"atoms": "Si2–O5", "group": "OH₂, which leaves", "length_ang": 2.022, "bond_order": 0.32, "charge": -0.73, "hydrogen_bonds_accepted": 0}, {"atoms": "Si2–O1", "group": "OH", "length_ang": 1.6, "bond_order": 0.9, "charge": -1.06, "hydrogen_bonds_accepted": 0, "angle_from_the_leaving_atom": 93}, {"atoms": "Si2–O3", "group": "OH", "length_ang": 1.668, "bond_order": 0.7, "charge": -0.93, "hydrogen_bonds_accepted": 0, "angle_from_the_leaving_atom": 82}, {"atoms": "Si2–F4", "group": "F", "length_ang": 1.694, "bond_order": 0.52, "charge": -0.65, "hydrogen_bonds_accepted": 0, "angle_from_the_leaving_atom": 169}, {"atoms": "Si2–F6", "group": "F", "length_ang": 1.643, "bond_order": 0.57, "charge": -0.61, "hydrogen_bonds_accepted": 0, "angle_from_the_leaving_atom": 82}], "other_changing_bonds": [{"atoms": "O1–H10", "length_ang": 1.208, "bond_order": 0.42}, {"atoms": "O8–H10", "length_ang": 1.212, "bond_order": 0.43}]}, "the products' complex"], "barrier_at_25_C_kJ_per_mol": {"ωB97M-V": 77.6, "PBE0-D3(BJ)": 77.4, "r²SCAN-D4": 69.2, "LC-ωPBE-D3(BJ)": 84.0, "CCSD(T)": 82.3, "ωB97M-V in C-PCM": 74.8}}, "net_reaction": {"about": "That bond's reaction with the neutral reagent, between separate molecules in the continuum with no explicit water, each at 1 mol/L but for water, which is pure. Against eight measured equilibria, ωB97M-V's net reactions are 28 kJ/mol (109%) too favourable for the four in which HF replaces a borate's OH, and 6 (47%) off on average for the rest. Against the NBS tables (Wagman et al., J. Phys. Chem. Ref. Data 11, Suppl. 2, 1982), ωB97M-V in SMD hydrates a lone HF 14 kJ/mol (43%) too weakly, and a water 4 kJ/mol (16%) too strongly, which by itself makes the side with HF too high.", "smiles": "F + O[Si](O)(O)F >> O + O[Si](O)(F)F", "free_energy_at_25_C_kJ_per_mol": {"ωB97M-V": -28.8, "PBE0-D3(BJ)": -27.6, "r²SCAN-D4": -31.4, "LC-ωPBE-D3(BJ)": -27.3, "CCSD(T)": -30.2, "ωB97M-V in C-PCM": -26.2}, "energy_without_thermal_terms_by_ωB97M-V_kJ_per_mol": -37.9}, "starts_in_the_search": 9558, "series": ["Si–OH, with OH or F on the centre, in which what changes is the number of F groups on the centre", "Si(OH)₂F–OH with each etchant"], "structures_ang": {"the separate cluster": ["O -1.087 -1.129 0.441", "Si -0.142 0.113 -0.001", "O 1.451 -0.195 -0.054", "O -0.678 0.520 -1.471", "F -0.366 1.325 1.038", "H -0.945 -1.585 1.284", "H 1.980 -0.239 0.757", "H -0.212 1.190 -1.994"], "the reactants' complex": ["O 1.192 1.396 0.695", "Si 1.071 1.310 -0.923", "O 1.245 -0.194 -1.491", "F 2.273 2.170 -1.579", "O -0.255 2.089 -1.446", "F 0.556 -2.096 0.001", "O -2.524 1.045 -0.510", "O -1.910 -1.423 0.430", "O 1.706 -0.888 1.977", "H 1.458 0.580 1.208", "H 0.969 -0.985 -0.917", "H -1.129 1.740 -1.108", "H -2.306 0.139 -0.162", "H -2.847 1.539 0.259", "H -2.469 -2.109 0.037", "H -0.970 -1.714 0.255", "H 1.298 -1.462 1.269", "H 2.643 -1.137 2.004"], "saddle 1": ["O 1.936 -0.811 0.662", "Si 1.506 0.745 0.345", "O 1.436 1.249 -1.219", "F 3.000 1.387 0.649", "O 0.726 1.613 1.502", "F -0.470 -0.100 -0.058", "O -0.205 -2.676 0.342", "O -2.069 1.061 1.665", "O -0.992 0.556 -2.542", "H 1.264 -1.515 0.562", "H 0.642 1.035 -1.749", "H -0.234 1.473 1.631", "H -0.155 -3.159 -0.496", "H -0.528 -1.776 0.102", "H -2.280 0.468 2.402", "H -1.673 0.480 0.973", "H -1.011 0.172 -1.634", "H -0.893 -0.203 -3.136"], "intermediate 1": ["O -1.998 1.823 -1.646", "Si -1.000 0.977 -0.605", "O 0.654 1.294 -0.551", "F -0.729 -0.246 -1.822", "O -1.628 -0.230 0.389", "F -1.247 2.162 0.592", "O 1.080 -2.313 -1.300", "O 1.973 0.503 1.750", "O 0.463 -1.844 1.416", "H -2.099 1.400 -2.511", "H 1.164 0.784 -1.198", "H -0.344 -1.387 1.093", "H 0.973 -2.253 -0.325", "H 0.459 -1.632 -1.623", "H 1.511 0.892 0.970", "H 1.695 1.046 2.503", "H 1.057 -1.096 1.649", "H -1.986 0.120 1.219"], "saddle 2": ["O 0.959 -0.795 -1.712", "Si 1.928 -0.618 -0.426", "O 1.557 -1.185 1.045", "F 2.976 0.619 -0.497", "O 0.613 1.169 0.168", "F 3.043 -1.763 -0.826", "O -1.863 0.596 0.528", "O -0.637 -0.616 2.449", "O -1.553 0.065 -1.980", "H 0.048 -0.390 -1.777", "H 0.747 -0.899 1.554", "H 0.673 1.861 -0.507", "H -2.409 1.356 0.777", "H -0.393 1.005 0.307", "H -1.078 -1.455 2.648", "H -1.218 -0.156 1.747", "H -1.617 0.891 -2.482", "H -1.774 0.316 -1.016"], "the products' complex": ["O 1.625 -1.103 1.025", "Si 1.508 -1.267 -0.590", "O 0.890 -0.083 -1.410", "F 3.007 -1.670 -1.066", "O -2.339 -0.182 1.152", "F 0.724 -2.667 -0.861", "O 0.085 0.845 2.009", "O 0.705 2.313 -0.266", "O -1.760 0.040 -1.501", "H -0.760 -0.032 -1.516", "H -2.387 -1.123 1.377", "H -0.811 0.502 1.774", "H 1.061 -0.392 1.448", "H 0.286 1.498 1.297", "H 1.581 2.727 -0.247", "H 0.836 1.440 -0.740", "H -2.078 -0.686 -2.057", "H -2.175 -0.160 0.173"], "saddle 3": ["O -0.079 -1.598 -0.072", "Si 0.241 -0.897 -1.524", "O 1.768 -0.406 -1.974", "F 0.406 -2.400 -2.293", "O 0.043 0.845 -0.867", "F -1.054 -0.548 -2.475", "O -2.202 1.156 0.593", "O -0.366 -0.028 2.081", "O 1.370 1.385 1.177", "H -0.197 -1.039 0.747", "H 2.279 -1.097 -2.420", "H 0.699 1.107 -0.070", "H -0.864 1.016 -0.491", "H -1.660 0.691 1.295", "H -0.273 -0.342 2.991", "H -2.914 0.538 0.369", "H 0.580 0.690 1.737", "H 2.223 0.927 1.194"], "intermediate 2": ["O 0.184 -1.566 -0.004", "Si 0.554 -0.897 -1.445", "O -0.601 -0.455 -2.559", "F 0.850 -2.385 -2.190", "O 0.335 0.894 -0.799", "F 2.114 -0.444 -1.676", "O -1.968 1.263 0.423", "O -0.524 -0.124 2.022", "O 1.537 1.312 1.512", "H -0.100 -1.008 0.805", "H -0.822 -1.159 -3.186", "H 0.917 1.106 -0.004", "H -0.599 1.092 -0.476", "H -1.538 0.692 1.155", "H -0.770 -0.579 2.839", "H -2.697 0.733 0.068", "H 0.781 0.728 1.878", "H 2.348 0.796 1.634"], "saddle 4": ["O 0.170 -1.594 -0.101", "Si 0.511 -0.941 -1.522", "O -0.651 -0.466 -2.620", "F 0.869 -2.372 -2.356", "O 0.226 0.938 -0.834", "F 2.035 -0.376 -1.759", "O -2.123 1.047 0.502", "O -0.442 -0.412 1.920", "O 1.530 1.293 1.510", "H -0.139 -1.018 0.915", "H -0.848 -1.149 -3.278", "H 0.820 1.135 -0.059", "H -0.691 1.070 -0.469", "H -2.295 1.903 0.922", "H -0.606 -1.044 2.634", "H -1.621 0.510 1.183", "H 2.390 0.849 1.565", "H 0.863 0.625 1.847"]}, "run_times": ["search by a learned potential (OrbMol-v2) plus a model of solvation, 2 runs (10 to 18 atoms): 170 to 1,308 s each on 16 vCPUs (AMD EPYC, Intel Xeon).", "convergence of saddles, with the descents to their ends, by B3LYP-D4 in C-PCM water, in PySCF, 4 runs (18 atoms): 258 to 414 s each on 8 vCPUs (AMD EPYC, Intel Xeon).", "relaxation of the lowest candidates by B3LYP-D4 in C-PCM water, in PySCF, 5 runs (18 atoms): 35 to 260 s each on 8 vCPUs (AMD EPYC).", "vibrations by B3LYP-D4 in C-PCM water, in PySCF, 8 runs (18 atoms): 177 to 397 s each on 16 vCPUs (AMD EPYC, Intel Xeon).", "search by a learned potential (OrbMol-v2) plus a model of solvation, 4 runs (2 to 8 atoms): 10 to 142 s each on 4 vCPUs (AMD EPYC).", "relaxation of the lowest candidates by B3LYP-D4 in C-PCM water, in PySCF, 5 runs (2 to 10 atoms): 12 to 149 s each on 4 vCPUs (AMD EPYC, Intel Xeon).", "vibrations by B3LYP-D4 in C-PCM water, in PySCF, 5 runs (2 to 10 atoms): 7 to 75 s each on 4 vCPUs (AMD EPYC, Intel Xeon).", "def2-TZVPD single points in PySCF, in four functionals in SMD water, and in ωB97M-V also in C-PCM and a vacuum, 13 runs (2 to 18 atoms): 11 to 391 s each on 4 vCPUs (AMD EPYC, Intel Xeon)."]}